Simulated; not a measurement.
{"material": "MoSSe on HfSe₂", "family": "stacked monolayers of transition-metal dichalcogenides", "design": {"first": "HfSe2", "second": "MoSSe"}, "what": "The band offsets of one monolayer on another. The barrier for an electron is the second sheet's conduction edge less the first's, and for a hole the first's valence edge less the second's. Where a sheet's two faces are of different elements, the one named last faces the other sheet. A polar sheet's free structure may be given either way up. No sheet's stability was tested. Structures are Cartesian, in Å.", "method": "Each free sheet is relaxed in r²SCAN+rVV10 within its structure type, after a rough relaxation in PBEsol. Its band edges against the vacuum are HSE06's, with r²SCAN's shift by spin–orbit coupling. A slightly strained common cell, relaxed in r²SCAN+rVV10, adds the dipole that joining makes. It stands for a twisted or incommensurate stack, on which the spacing and binding depend. The sheets' mixing of states and screening of each other are left out, as are excitons, and an alloy is one ordered cell. All is in VASP, without spin polarisation.", "check_against_measurements": {"summary": "Five measured barriers for electrons, all between dichalcogenides of Mo, W or Pt, were missed by 0.07 eV on average, and the difference between two that share a sheet by 0.13 eV, against 0.29 for predicting no change. Three are differences of excitons' energies that neglect their binding, so are probably too small (Baranowski 2017, Catanzaro 2023, Zhao 2024), one is converted from a valence offset (Li 2021, with Goryca 2019's gaps), and the only one from tunnelling spectra was missed by 0.26 eV (Zhang 2025). No polar sheet, no sheet of Zr, Hf or Pd, and no gap or binding energy was checked.", "properties": {"barrier for electrons": {"bar": "missed, with only five measured junctions and four independent changes, where it asks for six of each (their error in a change was 0.13 eV, against 0.29 for predicting none)", "least_change_taken_as_resolved": "0.3 eV"}}, "failed": {"barrier for holes": "an error in a change of 1.12 eV, against a bar of 0.35 and 1.07 for predicting no change, mostly through three doubtful measurements among nine"}}, "caution": "Some of these results are doubtful; see the notes after them.", "first": {"name": "HfSe2", "formula": "HfSe2", "structure_type": "octahedra, like CdI₂", "edges_against_the_facing_vacuum_eV": {"r2SCAN": {"valence": -5.887, "conduction": -4.928}, "HSE06": {"valence": -6.115, "conduction": -4.794}, "HSE06_with_spin_orbit_shift": {"valence": -5.924, "conduction": -4.792}}, "edges_in_this_cell's_zone": ["Γ", "M"], "gap_eV": 1.132, "least_direct_gap_eV": 2.052, "vacuum_rise_from_far_to_facing_side_eV": -0.0, "before_relaxing": {"symbols": ["Se", "Hf", "Se"], "cell": [[3.861, 0.0, 0.0], [-1.9305, 3.343724, 0.0], [0.0, 0.0, 17.046895]], "positions": [[-0.0, 2.229149, 7.0], [0.0, 0.0, 8.523448], [1.9305, 1.114575, 10.046895]]}, "relaxed": {"symbols": ["Se", "Hf", "Se"], "cell": [[3.752469, 0.0, 0.0], [-1.876235, 3.249734, 0.0], [0.0, 0.0, 17.114778]], "positions": [[-0.0, 2.166489, 7.0], [-0.0, 0.0, 8.557389], [1.876235, 1.083245, 10.114778]]}}, "second": {"name": "MoSSe", "formula": "MoSeS", "structure_type": "trigonal prisms, like MoS₂", "edges_against_the_facing_vacuum_eV": {"r2SCAN": {"valence": -5.475, "conduction": -3.816}, "HSE06": {"valence": -5.696, "conduction": -3.662}, "HSE06_with_spin_orbit_shift": {"valence": -5.606, "conduction": -3.668}}, "edges_in_this_cell's_zone": ["K", "K"], "gap_eV": 1.938, "least_direct_gap_eV": 1.938, "vacuum_rise_from_far_to_facing_side_eV": -0.748, "before_relaxing": {"symbols": ["S", "Mo", "Se"], "cell": [[3.1571, 0.0, 0.0], [-1.57855, 2.734129, 0.0], [0.0, 0.0, 17.374148]], "positions": [[-0.0, 1.822753, 7.0], [0.0, 0.0, 8.576602], [-0.0, 1.822753, 10.374148]]}, "relaxed": {"symbols": ["S", "Mo", "Se"], "cell": [[3.239897, 0.0, 0.0], [-1.619949, 2.805833, 0.0], [0.0, 0.0, 17.215508]], "positions": [[-0.0, 1.870555, 7.0], [-0.0, 0.0, 8.522285], [-0.0, 1.870555, 10.215508]]}}, "alignment": "type II, with electrons in HfSe₂ and holes in MoSSe, 0.86 eV apart", "barriers_from_first_into_second_eV": {"electron": 1.075, "hole": -0.269}, "stack": {"principal_strains": [[-0.0015, -0.0015], [0.0015, 0.0015]], "spacing_A": 3.507, "rigid_binding_meV_per_A2": 15.67, "rise_of_second_sheet_by_the_dipole_eV": -0.049, "before_relaxing": {"symbols": ["Se", "Hf", "Se", "Se", "Hf", "Se", "Se", "Hf", "Se", "S", "Mo", "Se", "S", "Mo", "Se", "S", "Mo", "Se", "S", "Mo", "Se"], "cell": [[6.489639, 0.0, 0.0], [-3.244819, 5.620191, 0.0], [0.0, 0.0, 23.606286]], "positions": [[2.163213, 3.746794, 7.0], [1e-06, 3.746794, 8.557389], [1.081607, 1.873396, 10.114778], [2.163213, -0.0, 7.0], [0.0, 0.0, 8.557389], [-2.163212, 3.746793, 10.114778], [-1.081607, 1.873397, 7.0], [3.24482, 1.873397, 8.557389], [4.326426, -1e-06, 10.114778], [0.31, 2.043397, 16.606286], [-1.312409, 2.980096, 15.084001], [0.31, 2.043397, 13.390778], [3.554819, 2.043397, 16.606286], [1.93241, 2.980096, 15.084001], [3.554819, 2.043397, 13.390778], [-1.312409, 4.853492, 16.606286], [0.31, 0.17, 15.084001], [-1.312409, 4.853492, 13.390778], [1.93241, 4.853492, 16.606286], [3.554819, 0.17, 15.084001], [1.93241, 4.853492, 13.390778]]}, "relaxed": {"symbols": ["Se", "Hf", "Se", "Se", "Hf", "Se", "Se", "Hf", "Se", "S", "Mo", "Se", "S", "Mo", "Se", "S", "Mo", "Se", "S", "Mo", "Se"], "cell": [[6.489639, 0.0, 0.0], [-3.244819, 5.620191, 0.0], [0.0, 0.0, 23.83996]], "positions": [[2.163321, 3.747463, 7.000312], [0.000113, 3.747214, 8.559475], [1.08454, 1.872966, 10.117191], [2.163273, -0.000422, 7.0], [0.000342, 0.000243, 8.560153], [-2.163772, 3.746135, 10.12174], [5.408124, 1.873652, 7.000461], [3.244647, 1.873286, 8.557961], [1.079589, 5.621779, 10.120516], [0.309198, 2.042954, 16.83996], [-1.313618, 2.980957, 15.318559], [0.306407, 2.044404, 13.630721], [3.554264, 2.042844, 16.839469], [1.932437, 2.97937, 15.318717], [3.554667, 2.042429, 13.623141], [-1.312671, 4.853336, 16.839502], [0.310328, 0.169917, 15.318741], [-1.31003, 4.855829, 13.624841], [1.932237, 4.852873, 16.839663], [3.555712, 0.170084, 15.318069], [1.934631, 4.851196, 13.627174]]}}, "notes_on_the_results": {"warnings": ["One barrier is too near zero for this method to settle the type of alignment."]}, "run_times": ["r²SCAN+rVV10 relaxation of a free sheet in VASP, on 9×9 k-points (3 atoms): 416 s on 16 vCPUs (AMD EPYC).", "r²SCAN and HSE06 bands of a free sheet in VASP, on 12×12 k-points (3 atoms): 106 s on 16 vCPUs (Intel Xeon).", "r²SCAN bands of a free sheet with spin–orbit coupling in VASP, on 24×24 k-points (3 atoms): 241 s on 16 vCPUs (AMD EPYC).", "r²SCAN+rVV10 relaxation of a free sheet in VASP, on 10×10 k-points (3 atoms): 259 s on 16 vCPUs (AMD EPYC).", "r²SCAN and HSE06 bands of a free sheet in VASP, on 18×18 k-points (3 atoms): 279 s on 16 vCPUs (Intel Xeon).", "r²SCAN bands of a free sheet with spin–orbit coupling in VASP, on 36×36 k-points (3 atoms): 435 s on 16 vCPUs (Intel Xeon).", "r²SCAN+rVV10 search for the stack's spacing in VASP, on 4×4 k-points (21 atoms): 606 s on 16 vCPUs (Intel Xeon).", "r²SCAN+rVV10 relaxation of the stack in VASP, on 4×4 k-points (21 atoms): 748 s on 16 vCPUs (Intel Xeon).", "r²SCAN+rVV10 energy and dipole of the stack in VASP, on 4×4 k-points (21 atoms): 326 s on 16 vCPUs (AMD EPYC).", "r²SCAN+rVV10 energy and dipole of the stack's lower sheet in VASP, on 4×4 k-points (9 atoms): 211 s on 16 vCPUs (AMD EPYC).", "r²SCAN+rVV10 energy and dipole of the stack's upper sheet in VASP, on 4×4 k-points (12 atoms): 273 s on 16 vCPUs (Intel Xeon)."]}